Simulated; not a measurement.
{"formula": "SrZr4Se8", "space_group": "R-3m", "property": "surface energy and work function", "of": {"face": "(0 0 0 1)", "termination": "half a plane of Sr, with 4 Se at 2.04 Å beneath it as cut"}, "method": {"name": "r²SCAN+rVV10 on a slab", "program": "dft", "known_error": "In our r²SCAN tests, work functions were 0.2 eV too low on average and up to 0.7 (37 faces of 16 crystals), and five elements' mean surface energies within 21% of measurement; compounds' are untested."}, "notes": ["Those differ slightly, which adds to the error of any difference between the runs, and can by itself fail a check.", "The surface stress is rough: in our test on one face of a metal, it went from 0.8 to 1.9 N/m with the mesh and the thickness.", "The cut leaves half of one plane on each side, and a face that ends in a whole plane can have very different values.", "The cut breaks 6.1 Sr–Se (3.01 Å) bonds per nm², for the two new faces together.", "The slab is bare and stoichiometric. A learned potential (PET-OMat) chose its cut and starting positions, from which r²SCAN+rVV10 relaxed it. A reconstruction may have been missed, and no other thickness was tried."], "structure": {"cell": {"a": 7.556, "c": 21.859}, "sites": [["Sr", "3a", 0, 0, 0], ["Zr", "3b", 0, 0, 0.5], ["Zr", "9d", 0.5, 0, 0.5], ["Se", "6c", 0, 0, 0.2393], ["Se", "18h", 0.1636, 0.8364, 0.5737]], "relaxed_in": "r²SCAN+rVV10", "starting_structure": "a calculated one from the Alexandria database", "slab": {"atoms": 52, "thickness_A": 14.6, "surface_cell": {"a": 7.56, "b": 13.09, "gamma": 90.0}}}, "values": {"surface_energy_J_per_m2": 0.43, "work_function_eV": 2.5, "tensile_surface_stress_averaged_over_directions_N_per_m": -0.1, "outer_atoms_move_out_from_slab_middle_A": {"Sr": -0.32}}, "ground_state": {"method": "r²SCAN+rVV10", "program": "dft", "energy_above_hull_meV_per_atom": 8, "magnetic_order": "none"}, "notes_on_the_results": {"notes": ["Another cut of this face gives 0.48 J/m², as the mean of its two sides."]}, "run_times": {"this_property": ["The learned potential PET-OMat, first guess at the structure, which DFT may not use (13 atoms): 11 s on 4 vCPUs (AMD EPYC).", "The learned potential PET-OMat, screening and relaxations of candidate slabs, 3 runs (at most 112 atoms): from 72 s (1 face) to 6.0 min (13 faces) on 16 vCPUs (AMD EPYC), summing to 8.6 min.", "r²SCAN+rVV10 relaxation in a fixed cell (26 atoms, 25 k-points, cell with vacuum, 3 steps): 3.7 min on 16 vCPUs (Intel Xeon).", "r²SCAN+rVV10 single point (26 atoms, 64 k-points, cell with vacuum): 89 s on 16 vCPUs (Intel Xeon).", "r²SCAN+rVV10 single point, 4 runs: from 40 s (13 atoms, 576 k-points) to 2.5 min (52 atoms, 40 k-points, cell with vacuum) on 16 vCPUs (Intel Xeon), summing to 6.1 min.", "r²SCAN+rVV10 relaxation in a fixed cell, 3 runs (cell with vacuum): from 50 s (26 atoms, 25 k-points, 9 steps) to 1.7 min (26 atoms, 25 k-points, 6 steps) on 16 vCPUs, summing to 3.9 min.", "r²SCAN+rVV10 single point (26 atoms, 360 k-points): 2.6 min on 16 vCPUs (AMD EPYC).", "r²SCAN+rVV10 single point, 2 runs (13 atoms): 2.1 min (704 k-points) and 2.7 min (672 k-points) on 4 vCPUs.", "Together these used 7.4 vCPU-hours.", "These runs were for 4 cuts of its faces together."]}}